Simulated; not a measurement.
{"formula": "Mg14TiVO16", "space_group": "P4/mmm", "property": "phonon spectrum", "method": {"name": "harmonic phonons by finite displacements in r²SCAN+U", "program": "Our DFT code for the forces and phonopy 4.13 for the interpolation, with our own scripts for the force constants and sums", "known_error": "In our tests of r²SCAN, 11 of 136 crystals with a measured structure had an imaginary mode, and in 7 crystals whose lowest mode was at 20i to 73i cm⁻¹, VASP's lay within 9 cm⁻¹ of it."}, "notes": ["The force constants are from frozen waves at 6 distinct wavevectors, on a superlattice that is at least 8 Å across.", "Its magnetic state has less symmetry than its space group, as has any distortion that comes with it, which can split modes, and where it makes two kinds of one named point, the softer is listed.", "The LO–TO splitting is from Born charges and ε∞ found by perturbation theory in our DFT code with PBEsol+U, on the crystal as relaxed in PBEsol+U, with a U of 4 eV on Ti and 2.4 eV on V, so the longitudinal modes and the highest frequency are less sure than the rest.", "The optical frequencies at Γ are without the shift of the longitudinal modes.", "The zone's boundary is listed only where a wave doubles the cell.", "But for a few atoms, the crystal's cell is nearly 16 copies of a smaller one.", "The smaller cell's bands and phonon branches are folded into this one's zone, so a gap may be direct, or a state or mode lie at Γ, only by that folding.", "The dispersion's lines are in the reciprocal axes of the conventional cell, and run from Γ up to the wave that doubles the primitive cell. A point with * is interpolated, which is least sure for the lowest branches, and can make a real mode imaginary. At ζ = 0 the longitudinal modes have their shift for that direction. On a superlattice under 10 Å across, a low mode with * can be off by half or more, as one was in our test of HfVGe. The moments make some equivalent directions unlike. Each line is only one of those, and its indices don't say which. Only the lowest and the highest modes are listed, and … stands for the rest.", "A negative frequency is an imaginary one.", "The remaining notes are on the crystal's structure and ground state.", "In our tests on oxides, the gap in r²SCAN with a U missed measured ones by 0.5 eV on average, and was about as often too wide as too narrow.", "r²SCAN+U can choose the wrong magnetic order, or give one to a crystal that really has none."], "caution": "Some of these results are doubtful; see the notes after them.", "structure": {"cell": {"a": 8.469, "c": 4.233}, "sites": [["Mg", "2e", 0, 0.5, 0.5], ["Mg", "4k", 0.2506, 0.2506, 0.5], ["Mg", "4l", 0.253, 0, 0], ["Mg", "4n", 0.2494, 0.5, 0], ["Ti", "1b", 0, 0, 0.5], ["V", "1d", 0.5, 0.5, 0.5], ["O", "1a", 0, 0, 0], ["O", "1c", 0.5, 0.5, 0], ["O", "2f", 0, 0.5, 0], ["O", "4j", 0.25, 0.25, 0], ["O", "4m", 0.2575, 0, 0.5], ["O", "4o", 0.2463, 0.5, 0.5]], "relaxed_in": "r²SCAN+U (U = 1.4 eV on Ti and 1 eV on V)", "starting_structure": "a calculated one from the Materials Project"}, "values": {"has_imaginary_modes": null, "most_imaginary_frequency_cm-1": null, "most_imaginary_at": null, "highest_frequency_cm-1": null, "optical_frequencies_at_gamma_cm-1": null, "highest_longitudinal_frequency_at_gamma_cm-1": null, "frequencies_at_zone_boundary_cm-1": null, "dispersion_cm-1": null, "density_of_states": null, "mean_frequency_cm-1": null, "zero_point_energy_meV_per_atom": null, "vibrational_entropy_J_per_K_mol_atoms": null, "isochoric_heat_capacity_J_per_K_mol_atoms": null}, "ground_state": {"method": "r²SCAN+U", "program": "our DFT code", "energy_above_hull_meV_per_atom": 49, "magnetic_order": "antiferromagnetic"}, "notes_on_the_results": {"notes": ["There are imaginary modes at 4 of the 6 wavevectors that were calculated. The lowest calculated mode is 571i cm⁻¹ at Z. It has 71% of its kinetic energy on O and 29% on Mg. O moves furthest. So the crystal, as calculated, would distort at 0 K. But the noise in the force constants is put at 0.14 eV/Å², far above the usual. With a Hubbard U that can mean that the slightest shifts rearrange the electrons, so that the forces aren't proportional to them. The size of that frequency then means little.", "The sums over the modes don't count as values, since they need every mode to be real. With every imaginary mode, which is 0.9% of all, taken as a real one of the same size, the sums over the zone give a mean frequency of 388 cm⁻¹, a zero-point energy of 72.1 meV per atom, and at 298 K an entropy of 14.2 and a heat capacity of 18.6 J/(K·mol of atoms).", "With a Hubbard U, so large an imaginary mode, beside unusually noisy force constants, may mean that the electrons' calculated state is itself unstable, or nearly so, to an order of charges or orbitals that its cell or symmetry leaves out. It then doesn't show that the real crystal distorts. So none of its frequencies counts as a value.", "The forces are those of its calculated antiferromagnetic order at 0 K.", "Its d or f orbitals are ordered, and how its modes split depends on which of their states the search found.", "The remaining notes are on the crystal's structure and ground state.", "The lowest calculated mixture of competing phases rests on the fitted energy of V, with which that metal's compounds are usually off by 0.1 eV for each of its atoms, and seldom by over 0.3. Alloys and other metal-rich compounds of V are left out in r²SCAN+U, and one of them might lower the mixture."]}, "run_times": {"this_property": ["Our DFT code, r²SCAN+U single point, 249 runs (spin-polarised): from 63 s (64 atoms, 48 k-points) to 15 min (128 atoms, 24 k-points) on 16 vCPUs, summing to 24 h.", "Our DFT code, PBEsol+U single point, 2 runs (64 atoms, 16 k-points, spin-polarised): 17 to 31 s each on 16 vCPUs (Intel Xeon).", "Our DFT code, PBEsol+U search for the lowest filling of the orbitals (64 atoms, 4 k-points, spin-polarised, light settings): 3.4 min on 16 vCPUs (Intel Xeon).", "Our DFT code, PBEsol+U relaxation, 2 runs (64 atoms, spin-polarised): 78 s (16 k-points, 6 steps) and 1.9 min (80 k-points, 2 steps) on 16 vCPUs (Intel Xeon).", "Our DFT code, PBEsol+U single point with band energies, 2 runs (64 atoms, 80 k-points, spin-polarised): 34 s (bands at 48 k-points) and 97 s (bands at 16 k-points) on 16 vCPUs.", "Our DFT code, PBEsol+U DFPT permittivity and Born charges with their ground state (64 atoms, 30 k-points, further k-points of its own for the field's response, spin-polarised): 9.1 min on 16 vCPUs (Intel Xeon).", "phonopy, phonon spectrum and thermal properties from given force constants (32 atoms): 9 s on 4 vCPUs (AMD EPYC).", "phonopy, phonon density of states from given force constants (32 atoms): 4 s on 4 vCPUs (AMD EPYC).", "phonopy, phonon dispersion from given force constants (32 atoms): 1 s on 4 vCPUs (AMD EPYC).", "Together these used 385 vCPU-hours."]}}